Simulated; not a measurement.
{"formula": "Ba3MgGeN4", "space_group": "Pnna", "property": "surface energy and band edges", "of": {"face": "(0 1 1)", "termination": "half a plane of MgN2, with Ba at 0.66 Å beneath it as cut"}, "method": {"name": "r²SCAN on a slab, with HSE06 for the band edges that are marked so", "program": "dft", "known_error": "In our tests on ten faces, ionisation energies were on average 0.4 eV off in HSE06 and 0.8 in r²SCAN, and up to 1.1 and 1.7 too low (MgO), and seven faces' affinities 0.3 and 0.4 eV off on average, and up to 0.9 and 1.2; the surface energy is untested."}, "notes": ["The band edges are the crystal's own, and leave out the face's states in the gap.", "The cut leaves half of one plane on each side, and a face that ends in a whole plane can have very different values.", "The cut breaks 13.2 Ba–N (2.72 to 3.20 Å), 2.2 Ge–N (1.90 Å) and 2.2 Mg–N (2.12 Å) bonds per nm², besides 2.2 Ba–N (3.54 Å) contacts, for the two new faces together.", "The slab is bare and stoichiometric. A learned potential (PET-OMat) chose its cut and starting positions, from which r²SCAN relaxed it, with its middle held. A reconstruction may have been missed.", "The remaining notes are on the crystal's structure and ground state.", "The gap in r²SCAN is typically 20 to 30% too narrow, by our tests."], "values": {"surface_energy_J_per_m2": 1.01, "ionisation_energy_eV": 2.6, "electron_affinity_eV": 0.77, "ionisation_energy_hse06_eV": 2.95, "electron_affinity_hse06_eV": 0.57, "gap_at_face_eV": 1.06, "empty_surface_states_below_conduction_bottom_eV": 0.77, "tensile_surface_stress_averaged_over_directions_N_per_m": 0.8, "outer_atoms_move_out_from_slab_middle_A": {"N": {"least": -0.71, "greatest": -0.27}, "Mg": -0.24}}, "structure": {"cell": {"a": 6.217, "b": 10.576, "c": 10.141}, "sites": [["Ba", "4c", 0.25, 0, 0.0904], ["Ba", "8e", 0.1147, 0.1558, 0.41], ["Mg", "4d", 0.6618, 0.25, 0.25], ["Ge", "4c", 0.25, 0, 0.7666], ["N", "8e", 0.0282, 0.0838, 0.6661], ["N", "8e", 0.1315, 0.6352, 0.6334]], "relaxed_in": "r²SCAN", "starting_structure": "a calculated one from the Materials Project", "slab": {"atoms": 108, "thickness_A": 22.0, "surface_cell": {"a": 6.22, "b": 14.65, "gamma": 90.0}}}, "ground_state": {"method": "r²SCAN", "program": "dft", "energy_above_hull_meV_per_atom": 0, "magnetic_order": "none"}, "notes_on_the_results": {"notes": ["Another cut of this face gives 0.93 J/m², as the mean of its two sides."]}, "run_times": {"this_property": ["The learned potential PET-OMat, first guess at the structure, which DFT may not use (36 atoms): 9 s on 4 vCPUs (AMD EPYC).", "The learned potential PET-OMat, screening and relaxations of candidate slabs, 4 runs: from 1.7 min (at most 128 atoms, 1 face) to 8.5 min (at most 128 atoms, 12 faces) on 16 vCPUs, summing to 20 min.", "r²SCAN relaxation in a fixed cell, 8 runs (cell with vacuum): from 24 s (72 atoms, 6 k-points, 6 steps) to 3.4 min (108 atoms, 6 k-points, 7 steps) on 16 vCPUs, summing to 10 min.", "r²SCAN single point, 14 runs: from 8 s (72 atoms, 2 k-points, cell with vacuum) to 2.3 min (108 atoms, 8 k-points, cell with vacuum) on 16 vCPUs, summing to 8.2 min.", "r²SCAN single point, 2 runs (36 atoms): 22 s (24 k-points) and 28 s (32 k-points) on 4 vCPUs (AMD EPYC).", "r²SCAN single point with band energies, 4 runs (108 atoms, cell with vacuum): from 2.4 min (8 k-points, bands at 17 k-points) to 4.6 min (9 k-points, bands at 14 k-points) on 16 vCPUs (Intel Xeon), summing to 14 min.", "r²SCAN single point with band energies, 2 runs (36 atoms, bands at 1 k-point): 20 s (12 k-points) and 23 s (16 k-points) on 4 vCPUs (AMD EPYC).", "HSE06 single point with band energies (36 atoms, 16 k-points, bands at 2 k-points): 36 s on 32 vCPUs (AMD EPYC).", "HSE06 single point, 4 runs (72 atoms, cell with vacuum): from 58 s (2 k-points) to 2.9 min (4 k-points) on 16 vCPUs, summing to 6.6 min.", "Together these used 16 vCPU-hours.", "These runs were for 4 cuts of its faces together."]}}